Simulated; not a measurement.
{"material": "amorphous SiO₂/largely crystalline HfO₂ with an oxide layer of Te", "family": "dipole layers between amorphous silica and largely crystalline hafnia", "design": {"dopant": "Te", "codopant": null, "share": 50}, "added_cations_1e14_per_cm2": {"Te": 7.26}, "method": "Learned potentials made this structure. NEP89 quenched the two films, and PET-MAD relaxed them, and then, with every mass set to 25 u, melted the middle of the stack at 5000 K, held it at 3200 K for 4.5 ps, cooled it to 1400 K in 9 ps and then to 100 K, and relaxed it. r²SCAN at 500 eV (PAW, Γ point, dipole correction) then relaxed it for up to 12 steps, towards 0.12 eV/Å. Atoms tagged 0 stayed where the potentials put them, and those tagged 2 moved as one body. The undoped stacks' and crystalline oxides' values were calculated beforehand in the DFT code, with the same PAW files. A threshold shift is the vacuum step of a blank, which is the same stack with a layer of HfO₂, less this stack's.", "check_against_measurements": "This method missed its check: for six elements, differences between mean shifts were 0.32 V off, where 0.25 was allowed and predicting no change gives 0.44. That supports a large change's direction, and not its size. The other quantities are unchecked. No measured shift was compared for Te.", "limits": "There is no silicon channel, gate metal or fixed charge, and the layer was put at the interface by hand. The potentials have no explicit long-range electrostatics. PET-MAD's energies favour large dipoles more than r²SCAN's do, so it probably exaggerates differences between layers. The slab's free faces can set its gap. The melt's height is fixed by an assumed volume for each oxide, which the added thickness mostly repeats.", "note": "This is one small glass. Its step scatters from glass to glass by 0.6 to 1.2 V, depending on the layer, so only the mean of many is a prediction. A state's shares are as the DFT code divides it among the atoms, and another division would give other shares.", "zero_of_the_shifts": "The blank only adds HfO₂ to HfO₂, which should shift nothing, yet its vacuum step lies 0.26 ± 0.05 V from that of the stack with no layer, for an unknown cause. So the zero of these shifts is unsure by about that much, and those from the blank were mostly more negative than the measured ones.", "threshold_shift_of_all_cells_V": {"mean": -0.907, "standard_error": 0.072, "cells": 128, "mean_from_the_stack_with_no_layer": -0.642}, "r2SCAN": {"vacuum_step_hafnia_less_silica_eV": -1.772, "slab_gap_eV": 3.197, "highest_filled_state_shares": {"O": 0.75, "Si": 0.0, "Hf": 0.05, "Te": 0.2}, "lowest_empty_state_shares": {"O": 0.43, "Si": 0.02, "Hf": 0.03, "Te": 0.52}, "threshold_shift_V": -0.069, "largest_force_left_eV_per_angstrom": 0.251, "dopants": {"Te": {"effective_coordination_number": 3.6, "oxygen_bond_angstrom": 1.961, "share_of_its_oxygens_on_Si": 0.31, "share_of_its_oxygens_on_Hf": 0.62}}, "Si_O_Si_bridges": 42, "oxygens_on_one_Si": 12, "O_O_bonds": 0}, "structure_from_the_learned_potentials": {"cell_angstrom": [10.5, 10.5, 30.0], "elements": "O Si O Si O O Si Si O Si O Si O O O O Si O O O O Si Si O O O Si O O O O O Si O O O O Si O O O O Si O O Si Si Si O O O Si O O Si O O O O O O Si Si O O O O O Si Si Si Si O Hf O O Hf O O O Hf Hf O O O Hf O Hf O Hf O O Hf O O O O Hf O O O O O Hf Hf O O Hf Hf O O Hf Hf O Hf O O Hf O O O O O O O O Hf O Hf O Hf O O O O O O Hf O O O Hf Hf Hf O O O O Te O Te Te O O O O Te O Te O Te Te O O Te O O O", "tags": "001110000111110001010111100110010101011101101011111100110110000000000011112222222112121111212222121111112121222222222121111222211122121211112111111111111111111111111111", "positions_angstrom": [[10.264, 2.8, 5.368], [2.263, 7.018, 6.913], [5.589, 5.722, 14.283], [7.643, 9.269, 15.448], [3.923, 7.529, 10.78], [3.798, 2.827, 8.158], [10.419, 5.594, 7.408], [8.931, 3.667, 5.877], [3.517, 6.931, 5.91], [4.783, 8.601, 11.639], [4.367, 1.101, 9.983], [4.067, 2.713, 9.807], [8.034, 1.895, 12.471], [3.714, 9.62, 12.327], [2.628, 7.058, 8.493], [5.298, 7.05, 7.734], [6.586, 6.3, 8.326], [10.046, 0.71, 13.356], [7.691, 7.498, 8.391], [8.737, 6.384, 10.5], [1.378, 5.684, 6.73], [8.56, 1.106, 13.849], [6.492, 7.052, 13.893], [9.331, 2.158, 9.806], [0.616, 10.44, 11.12], [4.754, 1.205, 6.216], [3.985, 2.627, 6.553], [6.976, 1.234, 10.147], [3.676, 5.07, 12.356], [5.816, 10.239, 8.187], [1.142, 0.468, 5.999], [5.733, 7.898, 12.726], [9.658, 3.0, 8.439], [9.7, 8.762, 12.514], [2.437, 2.69, 6.005], [3.784, 0.004, 14.902], [10.167, 6.987, 8.185], [7.499, 5.356, 10.783], [5.176, 3.446, 10.757], [7.531, 10.371, 14.205], [7.506, 3.908, 5.091], [1.392, 8.196, 10.421], [5.745, 0.265, 9.724], [3.308, 9.922, 7.309], [8.846, 1.783, 15.3], [5.055, 7.336, 6.146], [0.527, 9.434, 9.852], [9.039, 7.451, 9.263], [6.317, 5.721, 9.766], [3.406, 2.792, 14.33], [9.48, 8.917, 9.728], [2.376, 4.43, 11.507], [1.452, 8.335, 6.405], [1.031, 9.946, 8.405], [2.52, 7.118, 10.086], [1.24, 9.246, 13.828], [5.306, 8.948, 5.923], [1.941, 5.716, 10.645], [5.76, 9.455, 10.666], [5.923, 6.235, 5.281], [10.247, 4.506, 8.591], [1.723, 9.815, 6.983], [6.281, 4.722, 5.852], [6.855, 5.044, 7.341], [4.933, 3.802, 5.924], [8.547, 2.899, 7.26], [9.44, 5.187, 6.187], [0.447, 2.175, 7.853], [0.943, 2.064, 6.284], [4.836, 10.209, 6.881], [0.365, 9.999, 12.674], [8.055, 2.219, 10.838], [0.647, 5.374, 21.139], [9.229, 1.358, 20.794], [0.621, 6.427, 24.846], [0.615, 8.869, 24.907], [9.37, 2.481, 24.484], [2.366, 6.476, 22.887], [4.116, 6.426, 24.844], [2.367, 1.229, 22.903], [2.366, 7.722, 24.476], [3.992, 4.134, 19.497], [2.204, 2.998, 19.365], [9.367, 9.201, 23.094], [0.815, 5.494, 17.235], [5.869, 2.481, 24.485], [9.348, 8.209, 19.072], [5.976, 1.238, 20.732], [1.901, 7.831, 18.762], [2.241, 6.719, 20.769], [5.864, 6.48, 22.886], [0.7, 9.958, 17.3], [0.62, 5.064, 23.369], [2.367, 3.947, 23.088], [7.618, 8.869, 24.909], [0.618, 3.626, 24.903], [5.537, 10.476, 19.167], [9.367, 7.725, 24.477], [5.98, 7.864, 18.793], [4.116, 0.108, 21.298], [0.62, 7.974, 20.895], [5.888, 5.042, 19.502], [1.243, 1.118, 15.579], [9.407, 6.756, 20.722], [4.117, 10.316, 23.385], [4.334, 2.505, 20.643], [9.37, 6.477, 22.89], [0.58, 4.222, 18.884], [7.619, 10.317, 23.387], [5.869, 3.952, 23.09], [7.619, 1.184, 24.862], [2.368, 2.479, 24.485], [0.617, 10.316, 23.386], [9.371, 3.947, 23.086], [7.621, 5.063, 23.366], [0.621, 1.182, 24.862], [4.116, 8.867, 24.905], [7.813, 4.071, 19.656], [4.119, 1.181, 24.861], [4.036, 5.33, 21.254], [7.54, 7.838, 20.754], [6.566, 8.088, 15.172], [2.484, 10.415, 19.313], [5.869, 9.205, 23.098], [7.621, 3.626, 24.9], [5.868, 1.233, 22.903], [5.867, 7.723, 24.476], [3.537, 9.038, 17.054], [2.076, 9.674, 15.774], [9.214, 8.675, 15.328], [4.117, 5.063, 23.368], [2.366, 9.202, 23.094], [9.712, 3.095, 19.99], [9.368, 1.228, 22.904], [0.433, 0.15, 21.132], [7.616, 6.429, 24.84], [6.696, 2.259, 18.924], [4.116, 9.142, 18.92], [4.052, 7.773, 20.478], [7.636, 0.045, 21.189], [4.117, 3.624, 24.901], [0.507, 9.46, 19.318], [10.069, 1.161, 16.878], [5.828, 6.634, 20.704], [7.691, 5.392, 21.259], [2.484, 5.445, 19.169], [7.501, 2.602, 21.107], [9.318, 5.448, 19.209], [9.89, 7.546, 13.961], [8.13, 6.8, 13.644], [5.322, 4.306, 12.827], [7.5, 9.084, 19.092], [4.608, 3.558, 17.631], [1.312, 3.959, 12.61], [7.639, 9.88, 16.926], [1.452, 7.708, 15.83], [2.618, 1.342, 20.693], [6.692, 5.496, 12.178], [2.271, 6.673, 17.186], [2.67, 3.186, 10.506], [3.944, 0.824, 13.264], [6.267, 2.804, 17.13], [7.902, 3.825, 10.74], [7.529, 4.127, 17.478], [1.519, 2.65, 14.197], [9.57, 0.514, 18.927], [0.102, 2.866, 17.502], [2.04, 1.177, 12.932]]}, "structure_after_r2SCAN": {"cell_angstrom": [10.5, 10.5, 30.0], "elements": "O Si O Si O O Si Si O Si O Si O O O O Si O O O O Si Si O O O Si O O O O O Si O O O O Si O O O O Si O O Si Si Si O O O Si O O Si O O O O O O Si Si O O O O O Si Si Si Si O Hf O O Hf O O O Hf Hf O O O Hf O Hf O Hf O O Hf O O O O Hf O O O O O Hf Hf O O Hf Hf O O Hf Hf O Hf O O Hf O O O O O O O O Hf O Hf O Hf O O O O O O Hf O O O Hf Hf Hf O O O O Te O Te Te O O O O Te O Te O Te Te O O Te O O O", "tags": "001110000111110001010111100110010101011101101011111100110110000000000011112222222112121111212222121111112121222222222121111222211122121211112111111111111111111111111111", "positions_angstrom": [[10.264, 2.8, 5.368], [2.263, 7.018, 6.913], [5.545, 5.764, 14.2], [7.432, 9.588, 15.126], [3.824, 7.625, 10.752], [3.798, 2.827, 8.158], [10.419, 5.594, 7.408], [8.931, 3.667, 5.877], [3.517, 6.931, 5.91], [4.678, 8.677, 11.622], [4.325, 1.111, 9.98], [4.052, 2.717, 9.806], [7.802, 2.216, 12.229], [3.616, 9.674, 12.36], [2.628, 7.058, 8.493], [5.298, 7.05, 7.734], [6.586, 6.3, 8.326], [9.755, 0.85, 13.035], [7.691, 7.498, 8.391], [8.73, 6.407, 10.499], [1.378, 5.684, 6.73], [8.286, 1.322, 13.522], [6.337, 7.169, 13.894], [9.364, 2.118, 9.791], [0.598, 10.469, 11.029], [4.754, 1.205, 6.216], [3.985, 2.627, 6.553], [6.944, 1.27, 9.964], [3.682, 5.059, 12.326], [5.816, 10.239, 8.187], [1.142, 0.468, 5.999], [5.606, 7.857, 12.638], [9.658, 3.0, 8.439], [9.464, 8.841, 12.328], [2.437, 2.69, 6.005], [3.398, -0.0, 14.937], [10.167, 6.987, 8.185], [7.485, 5.359, 10.699], [5.176, 3.441, 10.774], [7.249, 10.56, 13.789], [7.506, 3.908, 5.091], [1.26, 8.147, 10.398], [5.701, 0.283, 9.702], [3.308, 9.922, 7.309], [8.529, 2.029, 14.933], [5.055, 7.336, 6.146], [0.476, 9.429, 9.808], [9.035, 7.463, 9.252], [6.252, 5.864, 9.814], [3.146, 2.773, 14.468], [9.426, 8.963, 9.65], [2.365, 4.444, 11.498], [1.452, 8.335, 6.405], [1.031, 9.946, 8.405], [2.454, 7.134, 10.073], [0.926, 9.35, 13.716], [5.306, 8.948, 5.923], [1.931, 5.713, 10.622], [5.704, 9.528, 10.706], [5.923, 6.235, 5.281], [10.247, 4.506, 8.591], [1.723, 9.815, 6.983], [6.281, 4.722, 5.852], [6.855, 5.044, 7.341], [4.933, 3.802, 5.924], [8.547, 2.899, 7.26], [9.44, 5.187, 6.187], [0.447, 2.175, 7.853], [0.943, 2.064, 6.284], [4.836, 10.209, 6.881], [0.096, 10.085, 12.517], [7.957, 2.333, 10.599], [-0.041, 5.403, 20.971], [8.594, 1.399, 20.575], [-0.064, 6.453, 24.637], [-0.069, 8.895, 24.698], [8.685, 2.507, 24.276], [1.682, 6.502, 22.678], [3.431, 6.452, 24.635], [1.683, 1.255, 22.694], [1.682, 7.748, 24.267], [3.334, 4.169, 19.24], [1.568, 2.977, 19.033], [8.682, 9.227, 22.885], [0.257, 5.521, 16.985], [5.184, 2.507, 24.276], [8.679, 8.242, 18.994], [5.277, 1.327, 20.5], [1.22, 7.818, 18.616], [1.56, 6.735, 20.585], [5.179, 6.506, 22.678], [0.107, 9.976, 17.157], [-0.065, 5.09, 23.16], [1.682, 3.973, 22.879], [6.933, 8.895, 24.7], [-0.067, 3.652, 24.695], [4.962, 10.505, 19.002], [8.682, 7.751, 24.269], [5.249, 7.914, 18.803], [3.408, 0.165, 21.048], [-0.028, 7.996, 20.751], [5.22, 5.08, 19.304], [0.758, 1.155, 15.475], [8.788, 6.741, 20.544], [3.433, 10.342, 23.176], [3.628, 2.558, 20.423], [8.685, 6.503, 22.681], [-0.101, 4.202, 18.583], [6.934, 10.343, 23.179], [5.184, 3.978, 22.881], [6.934, 1.21, 24.653], [1.683, 2.505, 24.276], [-0.067, 10.342, 23.177], [8.686, 3.973, 22.877], [6.936, 5.089, 23.158], [-0.064, 1.208, 24.653], [3.431, 8.893, 24.697], [7.153, 4.117, 19.427], [3.434, 1.207, 24.652], [3.376, 5.34, 21.038], [6.874, 7.895, 20.664], [6.381, 8.338, 15.068], [1.789, 10.545, 19.135], [5.184, 9.231, 22.889], [6.936, 3.652, 24.691], [5.183, 1.259, 22.694], [5.182, 7.749, 24.267], [2.938, 9.072, 17.074], [1.596, 9.762, 15.704], [8.982, 8.965, 15.039], [3.432, 5.089, 23.16], [1.682, 9.228, 22.886], [9.078, 3.141, 19.83], [8.684, 1.254, 22.695], [-0.23, 0.179, 20.964], [6.931, 6.455, 24.631], [5.88, 2.382, 18.673], [3.459, 9.236, 18.939], [3.332, 7.823, 20.441], [6.956, 0.029, 20.875], [3.432, 3.65, 24.692], [-0.153, 9.488, 19.14], [9.4, 1.102, 16.619], [5.117, 6.636, 20.538], [7.023, 5.424, 21.032], [1.816, 5.447, 18.992], [6.84, 2.611, 20.849], [8.678, 5.47, 18.986], [9.68, 7.688, 13.823], [7.942, 6.917, 13.605], [5.323, 4.276, 12.796], [6.842, 9.086, 19.116], [3.922, 3.742, 17.334], [1.258, 4.016, 12.58], [7.557, 10.472, 16.454], [0.962, 7.784, 15.696], [1.887, 1.462, 20.476], [6.864, 5.189, 12.17], [1.701, 6.709, 17.045], [2.668, 3.188, 10.519], [3.718, 0.854, 13.345], [5.565, 2.955, 16.876], [7.856, 3.897, 10.182], [6.861, 4.21, 17.272], [1.288, 2.707, 14.153], [8.934, 0.526, 18.778], [-0.701, 2.865, 17.322], [1.854, 1.261, 12.92]]}, "run_times": ["melt and quench of 2 cells with the learned potential PET-MAD, 64 runs (168 atoms): 2,813 to 6,024 s each on 4 vCPUs (AMD EPYC, Intel Xeon).", "r²SCAN relaxation, 128 runs (168 atoms): 122 to 810 s each on 16 vCPUs (AMD EPYC, Intel Xeon).", "HSE06 single point, 4 runs (168 atoms): 427 to 714 s each on 16 vCPUs (AMD EPYC, Intel Xeon)."]}